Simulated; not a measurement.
{"formula": "NiCu3", "space_group": "Pmmn", "property": "Bader charges", "method": {"name": "r²SCAN, with Bader's analysis of the density", "program": "our DFT code", "known_error": "In our tests on over 100 crystals, our DFT code's and VASP's mean charges of an element differed by 0.01 e in the median, and by about 0.3 e at most, in perchlorates, where our DFT code's match a calculation with all the electrons."}, "notes": ["A Bader charge is not an oxidation state: in a salt it's usually smaller, and in an alloy it also counts how the atoms share the space.", "Our own script averages the atoms' charges, and gives any maximum of the density on a bond between two like atoms of a non-metal or metalloid to those atoms.", "Electrons between the atoms, as in an electride, count as an atom's unless the density has a maximum there."], "values": {"mean_charges_e": {"Ni": -0.06, "Cu": 0.02}, "mean_basin_volumes_Å3": {"Ni": 11.3, "Cu": 11.1}}, "structure": {"origin_choice": 2, "cell": {"a": 4.112, "b": 5.038, "c": 4.305}, "sites": [["Ni", "2a", 0.25, 0.25, 0.1692], ["Cu", "2b", 0.25, 0.75, 0.1672], ["Cu", "4e", 0.25, 0.5006, 0.6697]], "relaxed_in": "r²SCAN", "starting_structure": "a calculated one from the Alexandria database"}, "ground_state": {"method": "r²SCAN", "program": "our DFT code", "energy_above_hull_meV_per_atom": 40, "magnetic_order": "none"}, "notes_on_the_results": {"notes": ["The remaining notes are on the crystal's structure and ground state.", "Another structure of this formula, one built by analogy with a form of PdCu₃, in space group P4/mmm, lies 15 meV per atom below the crystal."]}, "run_times": {"this_property": ["Our DFT code, r²SCAN single point with Bader charges (8 atoms, 1,008 k-points): 40 s on 4 vCPUs (AMD EPYC)."]}}